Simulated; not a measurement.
{"what": "the O 1s, Ti 2p and N 1s XPS lines at a defect", "defect": "O in place of N", "place": "in the electrode's outer plane at interface 1", "stack": "monoclinic ZrO₂(010) between TiN(001) electrodes", "series": ["XPS lines: The electrode's outermost N site at interface 1, in a stack of monoclinic ZrO₂(010) between TiN(001) electrodes, by what takes it"], "model": "The clean cell has 288 atoms and an area of 108 Å², with sides of 10.7 and 10.8 Å. It repeats the electrode and the oxide with no vacuum, so it's a shorted capacitor with two interfaces, whose outer planes of metal are 21.6 Å apart. The electrode is 5 atomic planes of rock-salt TiN(001). It's strained by +3.3% and −2.3% in the plane, to fit the oxide, which has r²SCAN's lattice. The oxide has its exact formula, with no further oxygen for the electrode. From interface 1 to 2, its planes of 8 cations have 12, 12, 16, 16, 16, 16, 13 and 11 O atoms before, between and after them. The electrode has drawn O outwards, so that the oxide's outer layers are rebuilt and have O vacancies of their own. The learned potential PET-MAD annealed its faces from 2200 K, with springs that kept the electrode whole and the layers from mixing. r²SCAN took the lowest of 3 such stacks, tried 14 local disturbances on it (none of the last round lowered it by over 0.06 eV), and relaxed its atoms and period. It is one model, and a real interface has many structures. This stack's scavenging energies on an inner site of N are for the electrode's middle plane. ", "method": "XPS binding energies by ΔSCF in VASP 6.6.1, with plane waves to 420 eV and PAW potentials, in the meta-GGA r²SCAN, the meta-GGA LAK and the GGA PBEsol, each self-consistent. A binding energy is the total energy with one core electron taken from one atom, less the ground state's, with the atoms held. The valence electrons relax about the hole. The hole is spherical and has no spin, and the other core electrons are frozen, so there are no multiplets, spin–orbit splittings, satellites or widths. The structures were relaxed beforehand in our DFT code's r²SCAN. The runs have the one k-point (¼, ¼, 0), 0.2 eV of Gaussian smearing and no spin. The electron goes to the Fermi level, so the cell stays neutral. The hole's periodic images are removed by this study's own model of a Gaussian charge between grounded plates, with the oxide's calculated optical permittivity. The metal's electrons screen the hole, partly on its own atom, whose gain is counted in the bands within about 1 eV of the Fermi level. Holes are made only in the metal and within about 5.5 Å of it, since in so small a cell a further one and its images can pull the oxide's conduction band down to the Fermi level. The defect has the lowest form that a search found near its site, from starts that were built by rule or proposed by learned potentials. It's named as it was built, and its bonds show what it became. Only a few of the added and near atoms have a hole. Most near ones were picked for a bond to an added atom or for the largest change of their potential in our DFT code, so they aren't typical. The Fermi level sets its charge. Its own images are removed by that model too, with the static permittivity and a charge that is fitted to the far atoms' levels. The PAW files are N, O, Ti_sv and Zr_sv. Where mixing didn't settle, a run went on by direct minimisation, and any error from FEXCP is that first try's.", "known_errors": "Against measurements, this study's HSE06 values (r²SCAN's at metals) were off on average by 0.32 eV (28.4%) in 55 shifts of atoms at interfaces or defects (with the right sign in 50 of the 51 of 0.3 eV or more), 0.33 eV (12.1%) in 16 shifts between layers (with the right sign in 16 of the 16 of 0.3 eV or more) and 0.42 eV (42% of a typical shift of 1 eV) in 38 lines counted from another element's or from a metal's Fermi level. Our marks are 25% with nine right signs in ten for each of the first two groups, and 0.5 eV for the third. By those, the first misses. Without GeO₂'s values, whose miss led us to change Ge's PAW file, the first group was 0.29 eV (26.6%) off, and the first misses. 49 more measured values have no calculated one. A measured peak's assignment to a bonding is itself often inferred, and some were measured on another shell, as Ga's and Ge's 3d. Of the shifts in the first two groups, O's 12 were 0.50 eV (32.1%) off. As a test of the frozen core, HSE06's shifts between gas molecules were set against all-electron ΔSCF in PySCF: O 1s was, on average over 15 shifts, 0.02 eV (1%) off; Ti 2p was, in one shift, 0.29 eV (7%) too large; N 1s was, on average over 5 shifts, 0.07 eV (2%) off. The oxide's binding energies include this model's interface dipole, and are probably too high: against 18 measurements, such stacks' barriers for electrons in our DFT code's HSE06 were 0.8 eV off on average (25%) with oxidised interfaces and 1.3 eV (42%) with stoichiometric ones, mostly too low. In r²SCAN, in two stacks on Ru, a 4 × 4 mesh of k-points lowered the metal's line by 0.12 to 0.13 eV, which can be most of a metal atom's shift, and six of the oxide's by up to 0.06 eV (6% of a shift of 1 eV). In four stacks, twice the area moved eight of the oxide's lines by −0.07 to +0.12 eV. It raised most those whose hole draws part of an electron into the oxide, as happens where the barrier is low. ", "notes": ["The electrode has drawn O outwards, so that the oxide's outer layers are rebuilt and have O vacancies of their own. This stack's scavenging energies on an inner site of N are for the electrode's middle plane. ", "No value is given where the hole and its periodic images pull an empty level of the oxide down to the Fermi level, and so draw electrons from the metal, which sudden photoemission need not do. That is so in r²SCAN, LAK and PBEsol for O141 in the clean stack, O258 in the clean stack and O148 in the clean stack.", "With spin, our DFT code's r²SCAN gives some of the clean stack's atoms moments of up to 0.4 μB, which these runs lack."], "conventions": "A shift is positive where the binding energy is higher, and counts from a layer's mean line in the clean stack: O 1s from that of the monoclinic ZrO₂(010) and Ti 2p and N 1s from that of the electrode. A mean line is that of the layer's regular inner atoms, with their mean initial state and the mean screening of up to three of them. In the oxide they are those 3 to 5.5 Å from the metal, which screens them more than it would a thick film, and so unevenly that this zero is uncertain by a few tenths of an eV. A shift's initial-state part is that of the core's Kohn–Sham level in the ground state, and its final-state part is the rest, which comes from how the hole is screened. Each binding energy is calculated as a difference from the same line in a gas, and put on an absolute scale by the measured O 1s at 539.9 eV in H₂O (as given in Huang, J. Chem. Theory Comput., 20, 7990, 2024), Ti 2p₃/₂ at 465.4 eV in TiCl₄ (as given in Kahk, Faraday Discuss., 236, 364, 2022) and N 1s at 405.56 eV in NH₃ (as given in Huang, J. Chem. Theory Comput., 20, 7990, 2024). A shift uses no measured value. Bader charges are our DFT code's, in r²SCAN, without the hole. Atoms keep their numbers in the clean stack. A depth counts from the plane that divides two layers, which an interface's own atoms can lie on either side of. Added atoms follow the last. A change is an atom's binding energy with the defect, less its own in the clean stack. Places in Å count from the defect's centre, with z across the layers.", "mean_lines_of_the_clean_stack": [{"line": "Ti 2p", "layer": "electrode", "inner_atoms": 12, "of_which_a_hole_counts_in_the_mean": 1, "shift_eV": "the zero", "Ti 2p₃/₂ binding energy from the Fermi level, eV": {"r²SCAN": 455.12, "LAK": 454.99, "PBEsol": 455.56}, "standard_deviation_of_their_initial_state_shifts_in_PBEsol_eV": 0.02}, {"line": "N 1s", "layer": "electrode", "inner_atoms": 12, "of_which_a_hole_counts_in_the_mean": 1, "shift_eV": "the zero", "N 1s binding energy from the Fermi level, eV": {"r²SCAN": 397.03, "LAK": 396.97, "PBEsol": 397.26}, "standard_deviation_of_their_initial_state_shifts_in_PBEsol_eV": 0.03}, {"line": "O 1s", "layer": "monoclinic ZrO₂(010)", "inner_atoms": 25, "of_which_a_hole_counts_in_the_mean": 0, "shift_eV": "the zero", "standard_deviation_of_their_initial_state_shifts_in_PBEsol_eV": 0.17}], "the_same_atoms_in_the_clean_stack": [{"atom": "Ti95", "place": "2.1 Å into the electrode from the electrode's outer plane at interface 1", "bonds_angstrom": {"N116": 2.105, "N89": 2.108, "N82": 2.111, "N68": 2.121, "N88": 2.129, "N83": 2.143}, "bader_charge": 1.82, "Ti 2p shift, eV": {"r²SCAN": -0.17, "LAK": -0.17, "PBEsol": -0.16}, "parts_of_PBEsol's_shift_eV": {"initial_state": -0.14, "final_state": -0.02}, "Ti 2p₃/₂ binding energy from the Fermi level, eV": {"r²SCAN": 454.95, "LAK": 454.83, "PBEsol": 455.4}}, {"atom": "N102", "place": "in the electrode's outer plane at interface 1", "bonds_angstrom": {"Ti118": 2.03, "Ti113": 2.073, "Ti87": 2.096, "Ti114": 2.108, "Ti105": 2.159}, "bader_charge": -1.7, "N 1s shift, eV": {"r²SCAN": -0.41, "LAK": -0.43, "PBEsol": -0.4}, "parts_of_PBEsol's_shift_eV": {"initial_state": -0.36, "final_state": -0.04}, "N 1s binding energy from the Fermi level, eV": {"r²SCAN": 396.62, "LAK": 396.54, "PBEsol": 396.86}}], "with_the_defect": [{"place": "in the electrode's outer plane at interface 1", "new_bonds_angstrom": {"Ti95–O289": 2.09, "Ti114–O289": 2.24, "Ti115–O289": 2.34, "Ti118–O289": 2.16, "Ti119–O289": 2.19}, "atoms_with_a_hole": [{"atom": "O289", "which": "added", "place": "in the electrode's outer plane at interface 1", "bonds_angstrom": {"Ti95": 2.09, "Ti118": 2.156, "Ti119": 2.187, "Ti114": 2.245, "Ti115": 2.335}, "bader_charge": -1.41, "O 1s binding energy from the Fermi level, eV": {"r²SCAN": 530.71, "LAK": 530.72, "PBEsol": 530.76}}, {"atom": "Ti95", "which": "bonded to the added O", "place": "2.1 Å into the electrode from the electrode's outer plane at interface 1", "bonds_angstrom": {"N68": 2.08, "O289": 2.09, "N89": 2.105, "N82": 2.114, "N88": 2.129, "N83": 2.144}, "bader_charge": 1.85, "Ti 2p shift, eV": {"r²SCAN": -0.05, "LAK": -0.06, "PBEsol": -0.04}, "parts_of_PBEsol's_shift_eV": {"initial_state": 0.04, "final_state": -0.08}, "Ti 2p₃/₂ binding energy from the Fermi level, eV": {"r²SCAN": 455.07, "LAK": 454.94, "PBEsol": 455.51}, "change_eV": {"r²SCAN": 0.12, "LAK": 0.11, "PBEsol": 0.12}, "parts_of_PBEsol's_change_eV": {"initial_state": 0.18, "final_state": -0.06}}, {"atom": "N102", "which": "2.9 Å from the defect's centre", "place": "in the electrode's outer plane at interface 1", "bonds_angstrom": {"Ti118": 2.028, "Ti87": 2.084, "Ti113": 2.097, "Ti114": 2.109, "Ti105": 2.197}, "bader_charge": -1.7, "N 1s shift, eV": {"r²SCAN": -0.48, "LAK": -0.5, "PBEsol": -0.47}, "parts_of_PBEsol's_shift_eV": {"initial_state": -0.42, "final_state": -0.05}, "N 1s binding energy from the Fermi level, eV": {"r²SCAN": 396.55, "LAK": 396.47, "PBEsol": 396.79}, "change_eV": {"r²SCAN": -0.07, "LAK": -0.07, "PBEsol": -0.06}, "parts_of_PBEsol's_change_eV": {"initial_state": -0.06, "final_state": 0.0}}], "near_atoms_angstrom": {"O289": [0.0, 0.0, 0.0], "Ti95": [0.01, -0.05, -2.09], "Ti118": [0.44, 2.11, 0.01], "Ti119": [-2.15, 0.4, 0.04], "Ti114": [2.19, -0.48, 0.07], "Ti115": [-0.24, -2.32, 0.01], "O138": [1.91, -0.56, 2.0], "N117": [-2.31, -1.74, 0.19], "N102": [2.4, 1.62, 0.01], "N89": [-2.05, 0.36, -2.02], "N88": [0.34, 2.06, -2.05], "N82": [2.08, -0.48, -2.04], "N83": [-0.29, -2.17, -2.04], "O122": [-0.22, -2.16, 2.07], "O126": [0.32, 2.15, 2.09], "N107": [-1.74, 2.47, 0.21], "N97": [1.77, -2.6, 0.15]}, "PBEsol's initial-state changes of the near atoms' lines, with no hole, eV": {"Ti95 2p": 0.18, "Ti118 2p": 0.06, "Ti119 2p": 0.02, "Ti114 2p": 0.06, "Ti115 2p": -0.01, "O138 1s": 0.03, "N117 1s": -0.05, "N102 1s": -0.06, "N89 1s": 0.05, "N88 1s": 0.02, "N82 1s": 0.04, "N83 1s": 0.05, "O122 1s": 0.03, "O126 1s": 0.03, "N107 1s": 0.04, "N97 1s": 0.01}}], "agreement_of_the_functionals_on_the_changes": {"margin": 0.1, "all methods": {"on_each_atom's_sign": {"agree": 1, "disagree": 0, "too_close_to_tell": 1}, "on_each_pair's_order": {"agree": 1, "disagree": 0}}, "LAK against r²SCAN": {"on_each_atom's_sign": {"agree": 1, "disagree": 0, "too_close_to_tell": 1}, "on_each_pair's_order": {"agree": 1, "disagree": 0}, "mean_difference": -0.005, "mean_absolute_difference_as_percent_of_the_mean_size": null, "mean_absolute_difference_in_changes_between_atoms_as_percent_of_their_mean_size": 5.3}, "PBEsol against r²SCAN": {"on_each_atom's_sign": {"agree": 1, "disagree": 0, "too_close_to_tell": 1}, "on_each_pair's_order": {"agree": 1, "disagree": 0}, "mean_difference": 0.005, "mean_absolute_difference_as_percent_of_the_mean_size": null, "mean_absolute_difference_in_changes_between_atoms_as_percent_of_their_mean_size": 5.3}}, "median minutes for one hole on 32 CPUs, with each functional starting from the last one's orbitals": {"PBEsol": 14.5, "r²SCAN": 9.4, "LAK": 8.8}, "run_times": ["single points of the ground state in VASP, in PBEsol, then r²SCAN, then LAK, 2 runs (288 atoms): 1,424 to 5,636 s each on 32 vCPUs (AMD EPYC, Intel Xeon).", "single points with a core hole in VASP, in PBEsol, then r²SCAN, then LAK, 10 runs (288 atoms): 1,224 to 2,536 s each on 32 vCPUs (AMD EPYC, Intel Xeon)."]}